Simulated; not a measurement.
{"formula": "MgIn14Bi", "space_group": "Amm2", "property": "orbital make-up of the electronic states", "method": {"name": "r²SCAN, with Löwdin's projections of the states", "program": "our DFT code", "known_error": "In our tests on 61 crystals, our DFT code and VASP agreed within 0.05 eV on a centre and 1 point on a share nine times in ten, but another choice of orbitals often changes a share by 10 to 60% of itself, and typically moves a centre by 0.1 eV, or by 0.3 for an early metal's d and 0.7 for a metal's p."}, "notes": ["Our DFT code projects the states on free atoms' orbitals, made orthogonal by Löwdin's method, and our own script averages over energy, so counts and shares are approximate.", "A shell's centre is the mean energy of the middle 80% of its filled states, over all its element's atoms, and its marks are the means around their 10% and 90% points. Its count includes its share of the bonds, so a formally empty shell has one too.", "Energies are from the Fermi level, and states are counted down to −17 eV. A shell may have gaps between its marks, so its centre is a mean and needn't be a level. Weight in a distant band can pull a mark far out, and the centre too.", "Densities of states are of both spins, and are converged to about 5%, except beside narrow peaks and in dips. Those at the Fermi level are averaged over about 0.1 eV, so beside a steep edge they take in its tail.", "The rest of the states lies in shells that aren't named, such as most elements' outer s, or in no orbital, as between the atoms. Most metals' empty p shells aren't projected on, so their neighbours' counts and shares take in part of that weight.", "These states are calculated without spin–orbit coupling, which would split Bi 6p and In 5p."], "caution": "The crystal's structure or ground state is in some doubt; see the notes after the results.", "structure": {"cell": {"a": 10.904, "b": 6.392, "c": 12.156}, "sites": [["Mg", "2a", 0, 0, 0], ["In", "2b", 0.5, 0, 0.1721], ["In", "2b", 0.5, 0, 0.7018], ["In", "4c", 0.2415, 0, 0.8451], ["In", "4c", 0.267, 0, 0.3328], ["In", "4d", 0, 0.2557, 0.2337], ["In", "4e", 0.5, 0.2516, 0.9419], ["In", "8f", 0.2461, 0.2528, 0.09], ["Bi", "2a", 0, 0, 0.4593]], "relaxed_in": "r²SCAN", "starting_structure": "a calculated one from the Alexandria database"}, "values": {"filled_shells": {"In 5s": {"electrons_per_atom": 1.3, "centre_eV": -4.54, "lower_mark_eV": -8.2, "upper_mark_eV": -1.0}, "In 5p": {"electrons_per_atom": 1.7, "centre_eV": -3.53, "lower_mark_eV": null, "upper_mark_eV": -0.6}, "Bi 6s": {"electrons_per_atom": 1.8, "centre_eV": -10.71, "lower_mark_eV": -11.6, "upper_mark_eV": -4.4}, "Bi 6p": {"electrons_per_atom": 3.3, "centre_eV": -2.78, "lower_mark_eV": -6.4, "upper_mark_eV": -0.6}}, "states_at_the_fermi_level_per_eV_per_atom": 0.41, "mean_states_per_eV_per_atom_in_ranges_from_the_fermi_level": {"−1.5 to 0 eV": 0.44, "−0.3 to 0 eV": 0.42, "0 to 0.3 eV": 0.42, "0 to 1.5 eV": 0.46}, "shares_at_the_fermi_level_percent": {"In 5p": 62, "In 5s": 27, "Bi 6p": 6, "Bi 6s": 1, "the rest": 5}, "states_at_the_fermi_level_per_eV_per_atom_of_its_element": {"In 5s": 0.12, "In 5p": 0.29, "Bi 6s": 0.042, "Bi 6p": 0.4}}, "ground_state": {"method": "r²SCAN", "program": "our DFT code", "energy_above_hull_meV_per_atom": 53, "magnetic_order": "none"}, "notes_on_the_results": {"notes": ["Part of In 5p lies far down, among the s bands, which pull its lower mark down to −8.0 eV, so that isn't given as a value.", "Within 1.5 eV of the Fermi level the density of states, per eV and atom and averaged over about 0.1 eV, is highest (0.51) at +1.35 eV. Within 1.5 eV of the Fermi level it is lowest (0.40) at +0.35 eV.", "The remaining notes are on the crystal's structure and ground state.", "The crystal's relaxation moved far from the starting structure."]}, "run_times": {"this_property": ["Our DFT code, r²SCAN single point with density of states (16 atoms, 196 k-points, 864-point k-mesh for the density of states): 2.4 min on 16 vCPUs (AMD EPYC)."]}}